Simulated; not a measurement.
{"formula": "Ti3Zn4", "space_group": "P6_3/m", "property": "relaxed structure and formation energy", "method": {"name": "r²SCAN", "program": "dft", "known_error": "On alloys and other crystals with few anions or none in our tests, it missed measured formation enthalpies by 0.05 eV per atom and volumes by 1.5% on average. Its competing phases and elements may have used any of our builds. Put on one zero, their energies agreed within 0.13 meV per atom in nine of ten, but about one magnetic run in fifty ended in another state."}, "notes": ["A learned potential took the relaxation's first steps, and DFT finished it. No distortion of lower symmetry was looked for, except any that an order of spins or orbitals brings, so the crystal may be unstable against one.", "The hull is built from a list of measured and predicted phases of these elements, in the same method. Most of those were relaxed by a learned potential and then loosely by DFT, which in a few left the potential's cell as it was.", "In our tests the cohesive energies of 22 transition metals missed by 0.4 eV per atom on average, and a compound carries its elements' errors in proportion.", "The states at the Fermi level are averaged over about 0.1 eV.", "A label such as Zn1 counts that element's sites, in the structure's order.", "The formation energy is relative to ω-Ti (lower in r²SCAN than its usual form) and hcp Zn.", "r²SCAN can give a metal moments that are too large, or that the real one lacks, and can choose the wrong order."], "caution": "Some of these results are doubtful; see the notes after them.", "values": {"formation_energy_eV_per_atom": -0.167, "energy_above_hull_meV_per_atom": 108, "cohesive_energy_eV_per_atom": 3.02, "band_gap_eV": 0.0, "states_at_fermi_level_per_eV_per_atom": 0.54, "unenhanced_sommerfeld_coefficient_mJ_per_K2_per_mol_of_atoms": 1.27, "density_g_per_cm3": 6.24, "volume_Å3_per_atom": 15.39, "magnetic_order": "ferrimagnetic", "kind_of_order_is_decided_in_this_method": false, "net_moment_μB_per_formula_unit": 1.05, "dimensions_of_bonding": 3, "is_polar": false, "nearest_neighbours_Å": {"Ti–Zn": 2.72}, "neighbours": {"Ti": "8 Zn at 2.72 to 2.94 Å and 4 Ti (2 at 2.82 and 2 at 2.89 Å) [anticuboctahedron]", "Zn1": "9 Ti (6 at 2.77 and 3 at 2.85 Å) and 3 Zn at 2.87 Å [anticuboctahedron]", "Zn2": "5 Ti at 2.72 to 2.94 Å and 7 Zn (4 at 2.73, 2 at 2.78 and 1 at 2.87 Å) [anticuboctahedron]"}, "lowest_mixture_of_other_formulas": [{"formula": "TiZn", "space_group": "P4/mmm", "share_of_atoms": 0.571, "formation_energy_eV_per_atom": -0.263, "structure_is_by_analogy": true}, {"formula": "TiZn2", "space_group": "P6_3/mmc", "share_of_atoms": 0.429, "formation_energy_eV_per_atom": -0.29, "structure_is_from": "the Materials Project"}], "energy_above_that_mixture_meV_per_atom": 108}, "structure": {"cell": {"a": 7.501, "c": 4.423}, "sites": [["Ti", "6h", 0.464, 0.0947, 0.25], ["Zn", "2c", "1/3", "2/3", 0.25], ["Zn", "6h", 0.0453, 0.812, 0.25]], "relaxed_in": "r²SCAN", "before_relaxation": {"source": "a calculated one from the Open Quantum Materials Database", "space_group": "P6_3/m", "cell": {"a": 7.529, "c": 4.404}, "sites": [["Ti", "6h", 0.4664, 0.107, 0.25], ["Zn", "2c", "1/3", "2/3", 0.25], ["Zn", "6h", 0.0493, 0.8123, 0.25]]}}, "notes_on_the_results": {"notes": ["Another structure of this formula, one from Alexandria in space group R-3, lies 24 meV per atom below the crystal. That structure has a formation energy of −0.191 eV per atom and 15.1 Å³ per atom, and is listed with 14 atoms in its primitive cell. On its own mesh of k-points, that structure's gap is zero in r²SCAN.", "The magnetic order is undecided, since the lowest states are too close to rank with confidence.", "In its magnetic order, a distortion strains the crystal by up to 0.4% and shifts atoms by up to 0.05 Å, which is averaged out in the structure that is given."]}, "run_times": {"relaxation_and_ground_state": ["The learned potential PET-MAD, first guess at the structure, which DFT may not use (14 atoms): 18 s on 4 vCPUs (AMD EPYC).", "r²SCAN single point, 4 runs (14 atoms): from 14 s (200 k-points, light settings) to 72 s (200 k-points, spin-polarised, light settings) on 4 vCPUs (Intel Xeon), summing to 2.3 min.", "r²SCAN single point, 14 runs (spin-polarised): from 7 s (28 atoms, 100 k-points, light settings) to 3.1 min (28 atoms, 264 k-points) on 16 vCPUs, summing to 11 min.", "r²SCAN relaxation, 6 runs: from 12 s (14 atoms, 225 k-points, 6 steps) to 2.3 min (28 atoms, 100 k-points, spin-polarised, 5 steps) on 16 vCPUs (Intel Xeon), summing to 7.3 min.", "r²SCAN single point (14 atoms, 200 k-points, spin-polarised, light settings): 6.3 min on 16 vCPUs (Intel Xeon).", "r²SCAN single point with band energies (28 atoms, 264 k-points, bands at 179 k-points, spin-polarised): 2.7 min on 16 vCPUs (Intel Xeon).", "Together these used 7.4 vCPU-hours."]}}